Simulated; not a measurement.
{"material": "amorphous Sb₂₁Te₇₉", "family": "chalcogenide glasses", "design": {"Ge": 0, "As": 0, "Sb": 21, "Si": 0, "Ga": 0, "chalcogens": {"Te": 100}}, "nominal_atomic_percent": {"Sb": 21, "Te": 79.0}, "method": "One small cell of this glass, which a learned potential quenched from the melt. r²SCAN-D3 in the DFT code relaxed the atoms without spin, in a cell whose volume the potential had set, and HSE06 was run on the result. A gap lies between a cell's highest filled and lowest empty levels at Γ. The gap without tail states leaves about four orbitals per hundred atoms out of each band. The formation energy is from the elements' crystals, with no correction. The quench is many orders of magnitude faster than any real melt's, and the glass has no hydrogen or pores, so a deposited film may be denser or lighter. This composition may crystallise or unmix when it is really melted. In tests r²SCAN-D3 lowered the potential's resting cells by 20 to 75 meV/atom, so the potential's structures are approximate. No glass with Sb and without Ge was compared with measurements. In such selenides this potential has given Sb four Se at 2.72 Å, where measured Ge–Ga–Sb–Se glasses have three at 2.58 Å, so this network may be its artefact.", "check_against_measurements": "None of these values has been checked against measurements.", "atoms_in_the_cell": {"Sb": 16, "Te": 61}, "shows_crystalline_order": false, "formation_energy_ev_per_atom": 0.037, "r2scan_gap_ev": 0.49, "r2scan_gap_without_tail_states_ev": 0.86, "hse06_gap_ev": 0.673, "hse06_gap_without_tail_states_ev": 1.123, "relaxation": {"converged": true, "steps": 24, "energy_change_ev": -3.98, "largest_force_left_ev_per_angstrom": 0.065}, "structure_from_the_learned_potential": {"cubic_cell_side_angstrom": 13.863, "positions_angstrom": {"Sb": [[12.932, 10.831, 8.251], [3.474, 6.686, 6.969], [1.82, 8.039, 10.448], [1.201, 10.251, 4.029], [7.697, 3.802, 4.481], [3.564, 4.97, 3.068], [5.79, 6.664, 10.45], [10.315, 5.194, 0.289], [12.731, 2.055, 7.096], [8.698, 13.051, 3.749], [4.815, 2.504, 1.929], [2.679, 0.396, 6.274], [4.733, 10.464, 6.128], [8.631, 8.398, 11.954], [2.694, 12.03, 10.099], [0.56, 3.877, 13.335]], "Te": [[1.751, 11.729, 7.406], [10.984, 5.009, 3.059], [8.636, 0.958, 0.929], [6.145, 6.494, 0.384], [7.244, 9.361, 5.05], [5.891, 1.61, 4.371], [9.58, 5.384, 10.912], [2.217, 1.031, 2.202], [4.349, 2.636, 12.222], [0.799, 3.604, 2.348], [7.212, 3.616, 7.362], [7.055, 6.94, 7.906], [10.913, 11.598, 2.38], [8.6, 7.764, 1.018], [1.999, 1.127, 13.073], [3.539, 5.26, 9.481], [0.939, 7.818, 7.732], [3.385, 11.814, 0.402], [11.701, 1.909, 2.371], [0.116, 0.745, 4.973], [0.293, 0.427, 10.464], [3.223, 5.291, 13.329], [2.709, 4.256, 5.692], [8.337, 1.029, 10.987], [12.071, 11.24, 5.464], [6.009, 6.099, 4.249], [13.021, 6.561, 0.047], [6.474, 12.394, 7.654], [11.825, 13.399, 8.963], [5.66, 0.055, 11.748], [13.201, 13.22, 1.704], [8.943, 12.165, 10.401], [11.162, 7.953, 8.005], [13.031, 4.74, 6.077], [0.743, 10.538, 1.145], [10.476, 5.469, 6.878], [6.08, 13.437, 0.728], [0.473, 10.524, 11.168], [4.746, 0.422, 8.615], [12.483, 7.062, 11.183], [11.139, 7.843, 3.374], [13.748, 7.691, 4.246], [8.845, 1.402, 7.7], [3.464, 8.532, 4.068], [4.681, 9.26, 0.092], [9.409, 11.643, 6.219], [3.91, 12.479, 4.263], [7.048, 4.071, 11.073], [8.689, 9.098, 8.768], [7.036, 10.889, 2.746], [2.158, 7.934, 0.236], [10.041, 12.126, 13.536], [10.226, 1.685, 5.212], [1.469, 2.223, 8.651], [7.532, 3.761, 1.043], [11.298, 3.019, 10.225], [11.139, 9.678, 12.411], [13.67, 4.567, 10.128], [4.199, 9.51, 9.762], [11.598, 2.511, 13.374], [6.994, 10.788, 12.016]]}}, "structure_relaxed_by_dft": {"cubic_cell_side_angstrom": 13.863, "positions_angstrom": {"Sb": [[12.896, 10.794, 8.17], [3.543, 6.777, 7.149], [1.703, 7.836, 10.338], [1.101, 10.255, 3.867], [7.686, 3.606, 5.059], [3.672, 5.102, 3.232], [5.738, 6.611, 10.897], [10.369, 5.366, 0.087], [13.132, 1.586, 7.151], [8.683, 13.425, 3.715], [4.791, 2.557, 2.325], [2.665, 13.831, 6.335], [4.745, 10.006, 5.826], [8.519, 8.454, 11.728], [2.558, 11.748, 10.295], [0.536, 4.139, 13.464]], "Te": [[1.726, 11.262, 7.327], [10.573, 5.476, 3.508], [8.355, 1.218, 0.921], [6.185, 7.013, 0.691], [7.171, 9.195, 4.519], [5.809, 1.47, 4.743], [9.792, 5.494, 11.128], [1.742, 1.518, 2.988], [4.247, 2.499, 12.076], [0.681, 4.067, 2.602], [7.607, 4.022, 7.927], [6.748, 7.105, 8.119], [10.558, 11.824, 2.125], [8.767, 8.07, 0.696], [1.932, 1.535, 13.241], [3.622, 5.236, 9.577], [0.855, 7.721, 7.512], [2.985, 12.091, 13.334], [11.379, 2.141, 2.156], [13.772, 13.657, 4.537], [0.219, 0.324, 10.991], [3.5, 5.405, 13.458], [3.236, 4.198, 5.961], [7.801, 1.249, 10.785], [11.999, 11.333, 5.262], [6.446, 5.99, 4.203], [12.757, 6.887, 13.844], [6.539, 11.947, 7.63], [11.996, 13.267, 9.095], [5.18, 13.488, 11.962], [12.866, 13.304, 1.589], [8.616, 12.353, 10.263], [11.527, 7.286, 7.925], [0.127, 4.234, 6.161], [0.525, 10.76, 1.085], [11.042, 4.613, 6.372], [6.016, 13.644, 0.854], [0.252, 10.309, 10.963], [4.797, 0.079, 8.335], [12.435, 6.9, 10.873], [11.022, 8.161, 3.931], [13.811, 7.648, 3.824], [8.949, 1.524, 8.063], [3.298, 8.46, 3.752], [4.908, 9.527, 0.279], [9.407, 12.064, 6.211], [3.959, 12.293, 4.307], [7.212, 4.205, 11.783], [9.057, 8.646, 8.363], [7.088, 11.235, 2.594], [2.48, 8.066, 13.653], [10.107, 12.458, 12.714], [10.656, 1.853, 5.51], [1.606, 1.904, 9.151], [7.393, 3.802, 1.878], [11.518, 3.022, 9.265], [10.949, 9.907, 12.148], [0.094, 4.385, 10.06], [4.05, 9.301, 9.784], [11.805, 2.672, 13.296], [6.69, 10.787, 11.819]]}}, "run_times": ["a learned potential's quench at 0.5 K/ps in LAMMPS, 4 melts to a run, 4 runs (400 atoms): 5,359 to 6,259 s each on 4 vCPUs (AMD EPYC).", "a learned potential's quench of 6 small cells in LAMMPS (78 atoms): 231 s on 4 vCPUs (AMD EPYC).", "r²SCAN-D3 relaxation, 6 runs (77 to 83 atoms): 298 to 562 s each on 16 vCPUs (AMD EPYC, Intel Xeon).", "r²SCAN-D3 single point, 6 runs (77 to 83 atoms): 10 to 43 s each on 16 vCPUs (AMD EPYC, Intel Xeon).", "HSE06 single point, 6 runs (77 to 83 atoms): 60 to 78 s each on 16 vCPUs (Intel Xeon)."]}